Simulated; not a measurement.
{"formula": "TlCdZrF7", "space_group": "Cmcm", "property": "spin–orbit splittings at the band edges", "method": {"name": "r²SCAN with spin–orbit coupling", "program": "dft", "known_error": "In our tests on 11 semiconductors with no atom heavier than tellurium, r²SCAN's split-off energies were typically 5% under the measured ones (in Carrier and Wei, arXiv:cond-mat/0403409), while its gaps are usually too narrow, and its spin splittings have had only one test against measurement (Sakano et al., arXiv:1205.3005)."}, "notes": ["The bands, and so the gap, were made self-consistent with spin–orbit coupling, with no atom moved.", "The crystal has an inversion, which with time reversal keeps every level twofold, so no band's spins are split.", "Coordinates of k are in the reciprocal axes of the conventional cell.", "The remaining notes are on the crystal's structure and ground state.", "The gap of a halide in r²SCAN is typically 25 to 35% too narrow, by our tests.", "With spin–orbit coupling a gap in r²SCAN is usually too narrow, so it needn't be nearer the real one than the gap without."], "values": {"r²SCAN_gap_without_the_coupling_eV": 5.63, "r²SCAN_gap_with_the_coupling_eV": 5.4, "valence_top_at": "zone-boundary point k = (0, 1, 0)", "conduction_bottom_at": "zone-boundary point k = (0, 1, 0)", "valence_spin_splitting_meV": 0, "valence_spin_splitting_coefficient_α_eV_Å": 0, "conduction_spin_splitting_meV": 0, "conduction_spin_splitting_coefficient_α_eV_Å": 0}, "structure": {"cell": {"a": 6.835, "b": 11.073, "c": 8.512}, "sites": [["Tl", "4a", 0, 0, 0], ["Cd", "4c", 0, 0.3077, 0.25], ["Zr", "4c", 0, 0.693, 0.25], ["F", "4c", 0, 0.5094, 0.25], ["F", "8f", 0, 0.2962, 0.5132], ["F", "8g", 0.1774, 0.8493, 0.25], ["F", "8g", 0.2043, 0.1413, 0.25]], "relaxed_in": "r²SCAN", "starting_structure": "a calculated one from the Materials Project"}, "ground_state": {"method": "r²SCAN", "program": "dft", "energy_above_hull_meV_per_atom": 2, "magnetic_order": "none"}, "notes_on_the_results": {"notes": ["Without the coupling, the conduction edge at the zone-boundary point k = (0, 1, 0) has three levels within 719 meV. With it, the second pair of levels there lies 701 meV higher than the first, and the third 907 meV higher. The closest fit to one threefold level has a split-off energy of 415 meV. That doesn't count as a value, since levels so far apart may be unrelated, and fit by chance.", "Without the coupling, the valence edge isn't a threefold level that lies clear of the other bands, so it gets no split-off energy."]}, "run_times": {"this_property": ["r²SCAN+SOC single point with band energies (20 atoms, 36 k-points, with a search for the band edges over many further k-points): 21 s on 16 vCPUs (AMD EPYC)."]}}